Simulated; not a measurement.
{"step": "AlI3* → AlI2* + I*", "covered_by": "iPr-dad*, 2 in the cell, or 1.2 a nm²", "abbreviations": {"iPr-dad": "1,4-diisopropyl-1,4-diazabutadiene, C8H16N2"}, "face": "NiAl(110)", "about": "Part of a network of reactions for the thermal atomic layer deposition of NiAl on itself. The slab was cut from the crystal at rev-vdW-DF2's lattice (a = 2.881 Å), and is 6.2 Å thick, with its lowest 50% of atoms held and Al and Ni outermost. In rev-vdW-DF2 it had the lowest surface energy of 8 endings of 5 low-index faces that aren't polar, each in its smallest cell, at chemical potentials midway between those of the film's equilibria with its two neighbouring solids. In rev-vdW-DF2's tests of this slab with Cl, CO and an adatom, a finer k-mesh than the energies' moved an energy of adsorption by up to 0.02 eV (1.2%), a wider cell (where the site was the same) by 0.01 eV (1.1%), and more held layers by 0.04 eV (2.9%), where the percentages are of those energies' mean size.", "method": "Plane-wave PAW DFT in our DFT code. rev-vdW-DF2 made the structures and vibrations, from starts that learned potentials proposed, and r²SCAN+rVV10, optB88-vdW and RPBE are single points on those structures. optB88-vdW is close kin to rev-vdW-DF2, so their agreement shows little. RPBE has no dispersion, so it binds large fragments too weakly, to the slab and to each other. A star marks what is adsorbed. Energies are electronic, with no zero-point energy unless they say so. PET-MAD ran with D3 dispersion. The slab is Al56Ni56, with its lowest 56 atoms held, in a cell of 1.64 nm² by 25 Å, with a dipole correction. Its k-mesh is 2×2 shifted for structures and 3×3 for energies, which are extrapolated from a Gaussian smearing of 0.2 eV. Each energy had a search for lower electronic states. rev-vdW-DF2's also tested for a magnet, and the other methods have spin only where it found one. In a bond or a structure the slab's atoms are marked (s) and the layer's (l), and z is from the slab's highest atom under the layer alone. Atoms count as bonded within 1.22 times the sum of their covalent radii plus 0.1 Å, and hollows of different stacking aren't told apart. Wavenumbers are with the slab held still, so by the reduced mass the stretch of a bond to one of its atoms is too low, by up to about half where that atom is much the lighter. The layer is held still too, so the stretch of a heavy atom's bond to one of its light atoms can be several times too low. The layer's copies are spectators, and whatever the equation names is added to them. Every structure has that same count, which stay whole on the slab but are arranged anew, and its energy is taken against the layer alone, as its own search arranged it, which needn't be the lowest way. What is added can squeeze the spectators into the rest of a small cell, which can cost more than on a wide face at this coverage. Only a metal atom that is added, bare or in a complex, may bond to spectators, and not if one of its ligands is their like. Any other bond to one counts as another species, and so as another step. Whether such a layer would form, or last at a process's temperature, isn't tested here. Each reactant and product is at its lowest found, in a cell of its own with the whole layer. But AlI3* was sought by landing the free molecule, so a lower form may lie behind a barrier. A path may pass through such a form, and the values still count from the given one.", "the_layer_alone_in_rev-vdW-DF2": {"copies_by_their_bonds": {"C to 1 Ni; N to 1 Al; N to 1 Al and 1 Ni": 2}}, "search": "The learned potential PET-MAD began 18 scans and 40 guesses with the bonds half made, tried tops in 64 further arrangements of the spectators, and refined the lowest. DFT tried 2 of its lowest paths, and a lower one may exist. Moves between sites, of the spectators too, are taken to be faster than the step.", "known_errors": ["Against 15 barriers of small molecules on Ru, Rh, Ir and NiAl, derived from measurements (three are those of functionals that match molecular beams, one of them RPBE), the mean absolute error was 0.41 eV (46% of the mean size) in rev-vdW-DF2, 0.50 (55%) in r²SCAN+rVV10, 0.35 (39%) in optB88-vdW and 0.16 (18%) in RPBE. On average rev-vdW-DF2 put the 7 from the gas 0.56 eV (77%) too low, the 5 splittings on the surface 0.29 eV (31%) too low and the 3 recombinations 0.28 eV (22%) too high. In rev-vdW-DF2, 29 differences between them of over 0.2 eV (0.87 on average) were 58% off, and 86% had the right sign. So rev-vdW-DF2 missed our pass mark (0.2 eV and 25%, with differences under 50% off and 85% right in sign). RPBE met it. Trends between faces are barely tested. No measured case had a halogen, a precursor or a large ligand, or was on Mo or a silicide.", "In all 26 whole reactions that were checked against tabulated enthalpies (of metal halides, carbonyls and RuO₄), all four methods put the way from the gaseous precursor to the film too far uphill, by a mean 1.6 to 1.9 eV a molecule (47% to 57% of the mean size). Their spread doesn't show this error, and how it's shared among the steps is unknown.", "That check is of clean faces. Among spectators only two values were checked, water's binding among O on Ru and CO's barrier to burning among O on Rh (with 0.44 of a layer, against the measured 0.5), and the mean absolute error was 0.18 eV (20% of the mean size) in rev-vdW-DF2, 0.33 (37%) in r²SCAN+rVV10, 0.18 (21%) in optB88-vdW and 0.27 (30%) in RPBE. These are too few for a pass.", "A lower arrangement may exist. A fragment that is no step's reactant has seldom had such a start.", "Of 161 random states and tops on covered faces, a search twice as long from another seed found one lower by over 0.1 eV for 29 (18%), by 1.12 eV at most, and only a higher one for 25. It found one for 1 of the 2 that had none.", "In 14 random cases with no spin in the narrower cells, VASP's r²SCAN+rVV10 gave the saddles' heights over their two ends within 0.008 eV of this program's on average (1.0% of their mean size), and 0.04 eV at worst."], "outcome": "The top is a saddle that was converged on DFT's forces, with a negative curvature along its mode. DFT relaxations from its two sides gave the structures before and after it. Those could stop at 0.05 eV/Å, so either may be a shelf and no true minimum. The Al–I distance is already 3.35 Å in the minimum before this saddle, which is past what counts as a bond. ", "top_above_the_reactants_eV": {"covered": {"rev-vdW-DF2": 0.13, "r²SCAN+rVV10": 0.01, "optB88-vdW": 0.14, "RPBE": 0.16, "range": "0.15 eV, 136% of their mean size (0.13 eV without RPBE)"}}, "top_above_the_free_molecule_eV": {"covered": {"rev-vdW-DF2": -2.24, "r²SCAN+rVV10": -2.48, "optB88-vdW": -2.33, "RPBE": -0.3, "range": "2.18 eV, 119% of their mean size (0.24 eV without RPBE)", "signs": "agree"}, "clean": {"rev-vdW-DF2": -2.16, "r²SCAN+rVV10": -2.44, "optB88-vdW": -2.12, "RPBE": -0.92}}, "rise_of_the_top_from_the_clean_face_eV": {"r²SCAN+rVV10": -0.04, "optB88-vdW": -0.22, "RPBE": 0.63, "signs": "differ, but only by RPBE's"}, "entrance": "PET-MAD pressed the molecule through the layer onto the slab and lifted it off in several ways, and DFT relaxed only the highest point of the lowest one or two, with the height of its centre held and springs that keep its bonds from stretching far, which can raise it. A point whose layer then moved by over 0.8 Å is passed over, so the easiest way in may be lower. It lay 4.4 Å from the slab, and at -0.29 eV against the free molecule in rev-vdW-DF2. So no clear barrier over the gas was seen, but the potential may hide one further in. The layer moved by up to 0.4 Å in that relaxation, so a point further in may lie higher.", "rates": {"about": "By transition-state theory, at kT/h over the highest in free energy of the top and the two sides, with no tunnelling, diffusion or count of equivalent paths. Where two fragments meet, a constant is per site, and is to be multiplied by both coverages. The adsorbate's atoms vibrate harmonically on a rigid slab, with imaginary modes and those under 50 cm⁻¹ raised to that, which understates the entropy of what is loosely bound. They leave out the layer's own vibrations and the entropy of its arrangements. The products apart have no energy here, so no rise to them is counted.", "°C": [200, 300, 400], "forward": {"rev-vdW-DF2_zero_point_change_to_the_top_eV": 0.0, "rev-vdW-DF2_prefactor_over_the_top_at_300_°C_per_s": "1.3e+12", "log10_rate_constant_per_s": {"rev-vdW-DF2": [10.7, 11.0, 11.1], "r²SCAN+rVV10": [12.0, 12.0, 12.1], "optB88-vdW": [10.6, 10.9, 11.1], "RPBE": [10.4, 10.7, 10.9], "range": [1.6, 1.3, 1.2], "range_without_RPBE": [1.4, 1.1, 1.0]}}, "from_the_gas": {"about": "Of an ideal gas that is trapped at every collision, and then either leaves or takes this step, on 15 sites a nm². It assumes a free way to where the path begins, which may be a ready hole in the layer, so the real chance may be orders of magnitude lower.", "collisions_per_site_and_s_at_10_Pa": [4000.0, 3600.0, 3400.0], "log10_chance_per_collision_if_the_way_in_is_free": {"rev-vdW-DF2": [0.0, 0.0, 0.0], "r²SCAN+rVV10": [0.0, 0.0, 0.0], "optB88-vdW": [0.0, 0.0, 0.0], "RPBE": [-2.3, -2.7, -2.9], "range": [2.3, 2.7, 2.9], "range_without_RPBE": [0.0, 0.0, 0.0]}}}, "in_rev-vdW-DF2": {"apart": {"AlI3*": "Al to 1 Al and 1 Ni; I to 1 Al"}, "along_the_path": {"before": {"eV_against_the_top_on_the_structures_mesh": -0.11, "parting_Al1–I3_Å": 3.35, "bonded": "Al to 2 Al and 2 Ni; I to 2 Al and 2 Ni"}, "top": {"eV_against_the_top_on_the_structures_mesh": 0.0, "parting_Al1–I3_Å": 4.3, "bonded": "Al to 2 Al and 2 Ni; I to 1 Ni"}, "after": {"eV_against_the_top_on_the_structures_mesh": -0.25, "parting_Al1–I3_Å": 5.64, "bonded": "Al to 2 Al and 2 Ni; I to 1 Al and 2 Ni"}}, "at_the_top": {"bonds_to_the_slab_Å": {"Al1–Ni(s)": [2.42, 2.44], "Al1–Al(s)": [2.84, 2.85], "I3–Ni(s)": [2.61]}, "own_bonds_Å": {"Al1–I2": 2.57, "Al1–I4": 2.62}, "bader_charge_e": -0.17, "bader_charges_e": {"Al1": 1.61, "I2": -0.69, "I3": -0.41, "I4": -0.68}, "work_function_eV": {"the_layer_alone": 3.62, "with_it": 4.13}, "wavenumbers_cm-1": "15i 23 27 35 42 55 61 100 106 121 302 346", "to_the_nearest_spectators_Å": ["I4–H(l) 3.08", "I4–C(l) 3.46"], "structure_Å": "Al1 0.00 0.00 1.68; I2 -1.37 1.32 3.40; I3 -3.27 -2.72 2.30; I4 1.55 -1.44 3.22; Al(s) -1.25 1.74 -0.21; Al(s) 1.23 -1.71 -0.23; Ni(s) 1.08 0.79 -0.34; Ni(s) -1.10 -0.77 -0.36; Ni(s) -3.57 -2.47 -0.28; H(l) 4.45 -0.51 3.65; C(l) 2.10 -4.74 2.38"}}, "notes": ["Some of the clean face's values are from a cell of another width.", "On the clean face, the Al–I distance is already 3.45 Å in the minimum before the saddle, which is past what counts as a bond. "], "doubts": ["Some of these results are doubtful; see the notes after them."], "notes_on_the_results": {"doubts": ["In rev-vdW-DF2 1 of 5 starts of AlI3* didn't stay as they were. The lowest of those became AlI2* + I*, 0.09 eV above the given state, which may be short-lived."]}, "run_times": ["a search for a fragment's layers with the learned potential PET-MAD (268 atoms): 5,467 s on 16 vCPUs (AMD EPYC).", "anneals by molecular dynamics, and relaxations with a learned potential, and not DFT (164 atoms): 91 s on one shared H100.", "relaxations with a learned potential, and not DFT (164 atoms): 1 s on one shared H100.", "rev-vdW-DF2 relaxation of a slab in our DFT code, 4 runs (164 atoms): 470 to 652 s each on 16 vCPUs (AMD EPYC).", "rev-vdW-DF2 single point on a slab in our DFT code, with a search for lower electronic states, 4 runs (164 to 168 atoms): 64 to 855 s each on 16 vCPUs (AMD EPYC, Intel Xeon).", "a search for a fragment's poses with the learned potential PET-MAD (116 atoms): 779 s on 16 vCPUs (AMD EPYC).", "a search for a step's saddles with the learned potential PET-MAD, 2 runs (116 to 168 atoms): 865 to 2,727 s each on 16 vCPUs (AMD EPYC, Intel Xeon).", "a search for a fragment's poses among spectators with the learned potential PET-MAD (168 atoms): 1,883 s on 16 vCPUs (Intel Xeon).", "rev-vdW-DF2 search for a saddle and its ends in our DFT code, with the learned potential PET-MAD choosing the steps, 4 runs (168 atoms): 534 to 1,198 s each on 16 vCPUs (AMD EPYC).", "r²SCAN+rVV10 single point on a slab in our DFT code, with a search for lower electronic states, 2 runs (164 to 168 atoms): 257 to 271 s each on 16 vCPUs (AMD EPYC).", "optB88-vdW single point on a slab in our DFT code, with a search for lower electronic states, 2 runs (164 to 168 atoms): 125 to 161 s each on 16 vCPUs (AMD EPYC, Intel Xeon).", "RPBE single point on a slab in our DFT code, with a search for lower electronic states, 2 runs (164 to 168 atoms): 100 to 198 s each on 16 vCPUs (Intel Xeon).", "rev-vdW-DF2 force constants of an adsorbate by finite differences in our DFT code (168 atoms): 810 s on 16 vCPUs (Intel Xeon)."]}